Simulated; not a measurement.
{"formula": "Cu2ZnSnS4", "space_group": "I-4", "property": "thermal expansion", "method": {"name": "the quasi-harmonic approximation to first order (Grüneisen's relation), by finite displacements in r²SCAN", "program": "The DFT code for the forces and stresses, with our own scripts for the phonons and their sums", "known_error": "In our test of r²SCAN on 31 insulators without moments, mostly simple and all bonded in three dimensions, the mean coefficient near 300 K was typically 9% from the measured one, and nine in ten were within 20%, while the seven whose axes were compared, all uniaxial, were typically 1 × 10⁻⁶/K off along an axis and 4 at worst, which a crystal that expands more may exceed."}, "notes": ["The phonons are frozen waves at 3 special wavevectors, in supercells of up to 32 atoms, with the crystal pulled and pushed by up to 0.8%.", "The modes and the stiffness are kept as at 0 K, so above 300 K a real crystal's coefficient usually rises further than these do.", "The full quasi-harmonic approximation, which lets the crystal soften as it swells, tends to overshoot in insulators. Here the full approximation takes each frequency as a straight line in the strain. In our test on seven cubic crystals, a fifth to a third of its rise over the first-order value came from that simplification.", "The listed modes are at the volume of 0 K, and their Grüneisen parameters are for pressure from all sides. A single mode's is less sure than a group's, above all at a low frequency.", "Left out are defects, melting and other changes of phase, and any anharmonicity beyond the modes' shift with strain.", "A mean coefficient is over the directions, and at one temperature unless a range is named. The bulk moduli are Reuss's bound. Those at 0 and 300 K are the static lattice's at those temperatures' volumes, so they have only the softening that comes from swelling. The modes are grouped by frequency, and their Grüneisen parameters are weighted by heat capacity. Those, the thermal pressures and any compliances are at the volume of 0 K with zero-point motion, and the mean coefficient is the thermal pressure over three times the modulus there.", "Wavevectors q are in the reciprocal axes of the conventional cell.", "The values leave out spin–orbit coupling.", "The remaining notes are on the crystal's structure and ground state.", "r²SCAN puts Cu's and Ag's filled d levels too high, so such a compound's gap is typically 0.6 to 1.1 eV too narrow, and can close."], "structure": {"cell": {"a": 5.414, "c": 10.823}, "sites": [["Cu", "2a", 0, 0, 0], ["Cu", "2c", 0, 0.5, 0.25], ["Zn", "2b", 0, 0, 0.5], ["Sn", "2d", 0, 0.5, 0.75], ["S", "8g", 0.2422, 0.2642, 0.3791]], "relaxed_in": "r²SCAN", "starting_structure": "a measured one from the Crystallography Open Database"}, "values": {"mean_linear_expansion_at_300_K_1e-6_per_K": 9.8, "expansion_by_axis_at_300_K_1e-6_per_K": {"a": 10.0, "b": 10.0, "c": 9.5}, "thermal_pressure_by_axis_at_300_K_MPa_per_K": {"a": 2.2, "b": 2.2, "c": 2.2}, "compliances_at_0_K_per_TPa": {"S11 + S12": 11.7, "S13": -7.22, "S33": 18.7}, "mean_linear_expansion_by_temperature_1e-6_per_K": {"100 K": 4.5, "200 K": 8.5, "300 K": 9.8, "400 K": 10.4, "500 K": 10.6, "700 K": 10.9, "1000 K": 11.0, "1300 K": 11.1}, "mean_linear_expansion_from_300_to_1000_K_1e-6_per_K": 10.7, "fully_quasi_harmonic_expansion_at_300_K_1e-6_per_K": 10.3, "mean_gruneisen_parameter_at_300_K": 1.17, "mean_frequency_by_half_of_the_modes_cm-1": {"lower": 98, "upper": 294}, "gruneisen_parameter_by_half_of_the_modes": {"lower": 0.6, "upper": 1.8}, "part_of_mean_expansion_by_half_of_the_modes_1e-6_per_K": {"lower": 2.8, "upper": 7.0}, "thermal_pressure_at_300_K_MPa_per_K": 2.2, "zero_point_swelling_percent_of_volume": 0.59, "volume_at_300_K_Å3_per_atom": 20.05, "density_at_300_K_g_per_cm3": 4.55, "static_bulk_modulus_GPa": 77, "bulk_modulus_at_0_K_GPa": 75, "bulk_modulus_at_300_K_GPa": 74, "heat_capacity_at_constant_pressure_at_300_K_J_per_K_mol_atoms": 23.0, "specific_heat_at_300_K_J_per_g_K": 0.419, "calculated_wavevectors": [{"at": "q = (0, 0, 1/2)", "percent_of_zone": 25.0, "modes_as_cm-1_and_gruneisen_parameter": [[44, -0.1], [44, -0.1], [69, 1.6], [75, -0.3], [75, -0.3], [87, 0.2], [91, -0.2], [91, -0.2], [93, 0.7], [152, 2.1], [152, 2.1], [156, 1.5], [248, 2.39], [248, 2.39], [251, 2.33], [279, 1.9], [285, 1.94], [285, 1.94], [294, 1.56], [312, 1.59], [318, 1.44], [327, 1.33], [327, 1.33], [356, 1.21]]}, {"at": "q = (1/2, 0, 0)", "percent_of_zone": 50.0, "modes_as_cm-1_and_gruneisen_parameter": [[66, -0.4], [67, -0.2], [68, -0.2], [71, -0.1], [88, 0.6], [93, 0.9], [96, 0.7], [101, 0.5], [120, 1.9], [141, 1.7], [147, 1.6], [153, 1.8], [243, 2.66], [258, 2.22], [259, 2.24], [268, 1.99], [277, 1.78], [284, 1.87], [297, 1.53], [305, 1.68], [313, 1.6], [328, 1.31], [347, 1.3], [350, 1.26]]}, {"at": "q = (1/2, 1/2, 1/2)", "percent_of_zone": 25.0, "modes_as_cm-1_and_gruneisen_parameter": [[65, -0.6], [65, -0.6], [65, -0.5], [69, -0.6], [76, 0.3], [79, 0.5], [82, 0.1], [83, 0.2], [136, 1.8], [144, 2.3], [151, 1.4], [152, 1.5], [243, 2.58], [249, 2.37], [259, 2.15], [260, 2.13], [276, 1.99], [289, 1.79], [300, 1.62], [309, 1.6], [322, 1.45], [326, 1.36], [331, 1.25], [347, 1.32]]}]}, "measured": ["The measured heat capacity is 23.75 J/(K·mol of atoms), at room temperature, by relaxation calorimetry (Bourgès et al., 2024).", "Measured: bulk modulus 74 GPa (ordered kesterite, 300 K, high-pressure powder XRD).", "Measured: density 4.49 g/cm³ (tetragonal, directly measured density).", "Measured: density 4.61 g/cm³ (tetragonal).", "Measured: density 4.564 g/cm³ (kesterite, 300 K, X-ray).", "Measured: heat capacity 190 J/(mol K) (polycrystal, 295 K, relaxation calorimetry).", "Measured: heat capacity 190 J/(mol K), or 23.75 J/(K·mol of atoms) (polycrystal, 295 K, relaxation calorimetry).", "Measured: volume 20.02 Å³/atom (293 K, diffraction)."], "ground_state": {"method": "r²SCAN", "program": "dft", "energy_above_hull_meV_per_atom": 2, "magnetic_order": "none"}, "notes_on_the_results": {"notes": ["As a check, a set that samples the zone more coarsely (2 special wavevectors, in supercells of up to 16 atoms) gives a mean coefficient of 9.7 × 10⁻⁶/K and a mean Grüneisen parameter of 1.15, both at 300 K. Along an axis the two sets' coefficients differ by up to 0.2 × 10⁻⁶/K. Both sets were chosen by the learned potentials PET-OMAD and PET-MAD, which give 8.3 and 8.4 × 10⁻⁶/K for the mean coefficient at 300 K, on structures that the potentials relaxed and DFT didn't.", "In the coarser set of wavevectors, the Grüneisen parameters of the groups of modes differ by up to 0.04, and their mean frequencies by up to 1%.", "Modes with a negative Grüneisen parameter cancel 5% of what the rest adds to the mean coefficient. In the coarser set that share is 5%.", "In DFT the crystal has no imaginary mode at the wavevectors that were calculated for these numbers, near the volume that zero-point motion gives it. It is stable throughout the zone in the learned potentials PET-OMAD, PET-MAD and PET-OMat, on structures that the potentials relaxed and DFT didn't.", "A separate calculation of its harmonic spectrum, by frozen waves, found no imaginary mode at its own wavevectors."]}, "run_times": {"this_property": ["The learned potential PET-OMAD, relaxation, and quasi-harmonic phonons in supercells (8-atom unit cell): 88 s on 4 vCPUs (Intel Xeon).", "The learned potential PET-MAD, relaxation, and quasi-harmonic phonons in supercells (8-atom unit cell): 2.2 min on 4 vCPUs (Intel Xeon).", "The learned potential PET-OMat, relaxation, and quasi-harmonic phonons in supercells (8-atom unit cell): 1.7 min on 4 vCPUs (Intel Xeon).", "r²SCAN single point, 16 runs (8 atoms, 432 k-points): 17 to 23 s each on 4 vCPUs (AMD EPYC), summing to 5.3 min.", "r²SCAN single point, 228 runs: from 17 s (16 atoms, 160 k-points) to 93 s (32 atoms, 120 k-points) on 16 vCPUs (AMD EPYC), summing to 2.4 h.", "Together these used 40 vCPU-hours."]}}